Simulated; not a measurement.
{"formula": "NaLiNbCl6", "space_group": "P-31c", "property": "effective masses", "method": {"name": "r²SCAN+rVV10 without spin–orbit coupling or phonons, as the bare bands' conductivity masses, averaged over each edge's carriers at 300 K", "program": "The DFT code and BoltzTraP2 26.3.1"}, "notes": ["A carrier's mass is the harmonic mean over directions.", "The distance to the next band is the least at one k-point, among the states within 0.1 eV of the edge.", "The masses are averaged over magnetic domains.", "A density-of-states mass is that of one band with both spins which would hold as many carriers.", "The moments are held in their order, which a real crystal may have lost at 300 K. Another order, even of nearly the same energy, can halve or double a heavy mass.", "The remaining notes are on the crystal's structure and ground state.", "Without a U, the gap in r²SCAN+rVV10 of a compound with moments on an open d shell can be several times too narrow.", "r²SCAN+rVV10 can choose the wrong magnetic order, or give one to a crystal that really has none."], "caution": "Some of these results are doubtful; see the notes after them.", "structure": {"cell": {"a": 6.348, "c": 11.951}, "sites": [["Na", "2b", 0, 0, 0], ["Li", "2c", "1/3", "2/3", 0.25], ["Nb", "2d", "2/3", "1/3", 0.25], ["Cl", "12i", 0.0131, 0.3637, 0.6331]], "relaxed_in": "r²SCAN+rVV10", "starting_structure": "a calculated one from the Alexandria database"}, "values": {"electron_mass_mₑ": 4.3, "electron_masses_by_direction_mₑ": {"in the ab plane": 3.3, "along c": 13}, "electron_density_of_states_mass_mₑ": 3.8, "effective_density_of_conduction_states_at_300_K_per_cm3": 1.9e+20, "conduction_bottom_at": "M", "distance_to_the_next_conduction_band_of_its_spin_eV": 0.0, "distance_to_the_conduction_bottom_of_the_other_spin_eV": 0.45, "hole_mass_mₑ": 4.5, "hole_masses_by_direction_mₑ": {"in the ab plane": 4.2, "along c": 5.5}, "hole_density_of_states_mass_mₑ": 2.7, "effective_density_of_valence_states_at_300_K_per_cm3": 1.1e+20, "valence_top_at": "M", "distance_to_the_next_valence_band_of_its_spin_eV": 0.0, "distance_to_the_valence_top_of_the_other_spin_eV": 2.49}, "ground_state": {"method": "r²SCAN+rVV10", "program": "dft", "energy_above_hull_meV_per_atom": 20, "magnetic_order": "ferromagnetic", "kind_of_order_is_decided_in_this_method": false}, "notes_on_the_results": {"notes": ["The gap of these bands, 0.32 eV, is well under HSE06's, 1.49, so their edges may be other states than the real ones, or have other shapes.", "The remaining notes are on the crystal's structure and ground state.", "The magnetic order is undecided, since the lowest states are too close to rank with confidence.", "A distortion to a lower symmetry strains the crystal by up to 0.6% and shifts atoms by up to 0.02 Å, which is averaged out in the structure that is given."], "on_the_method": {"known_error": "We have no test on magnets or on bands as narrow as its electrons' and holes', whose masses depend strongly on the functional, and whose real carriers often hop as small polarons."}}, "run_times": {"this_property": ["r²SCAN+rVV10 single point with band energies, 5 runs (18 atoms, 108 k-points, spin-polarised): from 20 s (bands at 44 k-points) to 1.9 min (bands at 320 k-points) on 16 vCPUs (Intel Xeon), summing to 6.0 min.", "BoltzTraP2, band interpolation and Boltzmann transport (18 atoms, 8 bands, 325 irreducible k-points): 4 s on 4 vCPUs (AMD EPYC).", "Together these used 97 vCPU-minutes."]}}